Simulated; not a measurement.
{"formula": "KLuW2O8", "space_group": "C2/c", "property": "relaxed structure and ground state", "method": {"name": "rVV10", "program": "VASP 6.6.1", "in_general": "The crystal is relaxed with density functional theory in VASP, a plane-wave PAW code, using rVV10, a nonlocal van der Waals functional, with spin. DFT starts from a learned potential's guess (PET-MAD or PET-OMat) where that lies near the starting structure, and from the starting structure too where the guess goes far. A few collinear magnetic orders are tried wherever a moment survives, and the relaxation keeps the starting symmetry unless such an order lowers it. All this is at 0 K, for perfectly ordered crystals, without zero-point energy, spin–orbit coupling or a Hubbard U. VASP gives the energies, forces and stresses, and our own optimiser moves the atoms and the cell, with the stress corrected for the finite cutoff."}, "structure": {"cell": {"a": 10.767, "b": 10.341, "c": 7.564, "beta": 130.94}, "sites": [["K", "4e", 0, 0.2032, 0.25], ["Lu", "4e", 0, 0.7729, 0.25], ["W", "8f", 0.1988, 0.4994, 0.236], ["O", "8f", 0.0222, 0.3899, 0.9678], ["O", "8f", 0.1238, 0.0856, 0.6854], ["O", "8f", 0.1933, 0.4232, 0.4475], ["O", "8f", 0.2205, 0.1584, 0.1204]], "relaxed_in": "rVV10", "starting_structure": "a measured one from the Crystallography Open Database", "before_relaxation": {"space_group": "C2/c", "cell": {"a": 10.591, "b": 10.245, "c": 7.5, "beta": 130.73}, "sites": [["K", "4e", 0, 0.201, 0.25], ["Lu", "4e", 0, 0.7718, 0.25], ["W", "8f", 0.1971, 0.4999, 0.2356], ["O", "8f", 0.0233, 0.3894, 0.9686], ["O", "8f", 0.1266, 0.083, 0.6891], ["O", "8f", 0.1901, 0.4232, 0.4421], ["O", "8f", 0.2212, 0.1588, 0.1218]]}}, "values": {"volume_Å3_per_atom": 13.25, "density_g_per_cm3": 7.41, "formation_energy_eV_per_atom": -2.74, "band_gap_eV": 3.41, "least_direct_gap_eV": 3.43, "magnetic_order": "none"}, "measured": ["Measured at an unlisted temperature: a = 10.591 Å, b = 10.245 Å, c = 7.500 Å and β = 130.73° (Wang et al., Crystal Growth & Design, 2005; COD 4505086). The relaxed volume is 3.2% larger. In the measured cell, the relaxed fractional coordinates put every atom within 0.04 Å of its measured place."], "notes_on_the_results": {"notes": ["Relaxed KLuW₂O₈: space group C2/c, 24 atoms in the primitive cell, 13.25 Å³ per atom, 7.41 g/cm³", "Neighbours: K has 12 O at 2.77 to 3.43 Å [2 more O at 3.87 Å]. Lu has 8 O (6 at 2.24 to 2.30 and 2 at 2.75 Å). W has 6 O at 1.81 to 2.29 Å [WO₆ octahedron, uneven bonds, angles 73 to 104°]. O1 has 2 W at 1.99 and 2.13 Å, 1 Lu at 2.26 Å and 1 K at 3.00 Å. O2 has 1 W at 1.81 Å, 1 Lu at 2.24 Å and 2 K at 2.89 and 3.43 Å. O3 has 2 W at 1.82 and 2.29 Å (134° apart) and 2 K at 2.77 and 2.82 Å. O4 has 1 W at 1.84 Å, 2 Lu at 2.30 and 2.75 Å and 1 K at 3.14 Å. The shortest W–W distance is 3.32 Å, Lu–W 3.59 Å, K–W 3.67 Å and K–Lu 3.79 Å.", "Formation energy: −2.740 eV per atom, from bcc K (space group Im-3m), hcp Lu (space group P6_3/mmc), bcc W (space group Im-3m) and O₂ molecules.", "Magnetism: no moments survive from a start with parallel spins.", "Band gap (rVV10): 3.41 eV, indirect, from a point near k = (0.25, 0.43, −0.18) to a point near k = (0, 0.5, 0). At their nearest, the two edges' k-points lie 0.17 Å⁻¹ apart. The least direct gap is 3.43 eV, at a point near k = (0, 0.45, 0). Here k is in the reciprocal axes of the conventional cell."]}, "run_times": {"this_calculation": ["VASP, rVV10 single point, 2 runs (24 atoms): 2.5 min (16 k-points, spin-polarised, light settings) and 2.7 min (4×4×4 k-mesh) on 32 vCPUs (AMD EPYC).", "The learned potential PET-OMat, finite-difference Hessian to precondition DFT's relaxation (24 atoms): 15 s on 4 vCPUs (AMD EPYC).", "VASP, rVV10 relaxation (24 atoms, 16 k-points, 5 steps): 4.8 min on 32 vCPUs (AMD EPYC).", "VASP, rVV10 single point with band energies (24 atoms, 3×3×3 k-mesh, bands at 126 k-points): 7.7 min on 32 vCPUs (AMD EPYC).", "Together these used 9.4 vCPU-hours."]}}